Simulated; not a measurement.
{"formula": "K3ScPu2O9", "space_group": "P-3m1", "property": "band gap", "method": {"name": "HSE06, without phonons or spin–orbit coupling", "program": "dft", "known_error": "We have no test on such magnets, and in our tests on four magnetic dioxides of actinides HSE06 missed the measured gap by 0.3 eV on average."}, "notes": ["Spin–orbit coupling, which is left out, splits a partly filled f shell, and may change this gap markedly.", "The remaining notes are on the crystal's structure and ground state.", "A partly filled 5f shell has several states in r²SCAN, and a calculation can end in one that is up to 0.1 eV per atom above the lowest, with another gap and another ranking of the magnetic orders.", "r²SCAN puts the filled 5f levels of plutonium too high and the empty ones too low, so the real gap may be much wider than r²SCAN's, as it was by 1.5 to 2 eV in our tests of three dioxides.", "r²SCAN can choose the wrong magnetic order, or give one to a crystal that really has none."], "caution": "The crystal's structure or ground state is in some doubt; see the notes after the results.", "values": {"band_gap_eV": 2.35, "gap_type": "indirect", "valence_top_at": "M", "conduction_bottom_at": "L", "least_direct_gap_eV": 2.4, "least_direct_gap_at": "M", "band_gap_with_spin_orbit_eV": null}, "structure": {"cell": {"a": 5.89, "c": 7.208}, "sites": [["K", "1a", 0, 0, 0], ["K", "2d", "1/3", "2/3", 0.3378], ["Sc", "1b", 0, 0, 0.5], ["Pu", "2d", "1/3", "2/3", 0.8257], ["O", "3e", 0.5, 0, 0], ["O", "6i", 0.1697, 0.8303, 0.6695]], "relaxed_in": "r²SCAN", "starting_structure": "a calculated one from the Alexandria database"}, "ground_state": {"method": "r²SCAN", "program": "dft", "energy_above_hull_meV_per_atom": 58, "band_gap_eV": 0.63, "band_gap_with_spin_orbit_eV": 0.47, "magnetic_order": "antiferromagnetic"}, "notes_on_the_results": {"notes": ["HSE06 with spin–orbit coupling isn't set up here for magnets. The change that the coupling makes in r²SCAN would leave a gap of 2.18 eV, but what it does to this partly filled shell there needn't hold in HSE06.", "The remaining notes are on the crystal's structure and ground state.", "The ground state's moments on plutonium are the spins alone, without the orbital moments that spin–orbit coupling brings. The real moments on plutonium, and their order, may be quite different, or they may vanish.", "A distortion to a lower symmetry strains the crystal by up to 0.6%, which is averaged out in the structure that is given."]}, "run_times": {"this_property": ["HSE06 single point with band energies (15 atoms, 36 k-points, bands at 3 k-points, spin-polarised): 7.2 min on 16 vCPUs (Intel Xeon).", "PBEsol+U single point, 2 runs (15 atoms, 18 k-points, spin-polarised): 31 to 47 s each on 4 vCPUs (Intel Xeon).", "PBEsol+U search for the lowest filling of the orbitals (15 atoms, 18 k-points, spin-polarised, light settings): 3.7 min on 4 vCPUs (Intel Xeon).", "HSE06 single point (15 atoms, 36 k-points, spin-polarised): 8.5 min on 16 vCPUs (Intel Xeon).", "Together these used 4.5 vCPU-hours."]}}